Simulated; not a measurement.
{"formula": "GaAs", "space_group": "F-43m", "property": "a first look at the mean thermal expansion and, from orthorhombic up, each axis's", "method": {"name": "quasi-harmonic phonons in a learned potential, starting from the crystal as relaxed in r²SCAN", "program": "the learned potential PET-OMAD", "settings": {"potential": "PET-OMAD"}, "run_in": "PET-OMAD", "by_quantity": ["bulk modulus: PET-OMAD, Reuss's bound at 300 K, on a structure that the potential relaxed and DFT didn't", "Grüneisen parameter, linear thermal expansion: PET-OMAD, quasi-harmonic to first order, on a structure that the potential relaxed and DFT didn't, at 300 K", "heat capacity: PET-OMAD, quasi-harmonic to first order, at constant pressure, on a structure that the potential relaxed and DFT didn't, at 300 K", "mean linear thermal expansion: PET-OMAD, quasi-harmonic to first order, on a structure that the potential relaxed and DFT didn't"], "in_general": "The potential, not DFT, relaxes the crystal, whose phonons are calculated with it pulled and pushed. Grüneisen's relation gives the expansion, at the volume of 0 K. A potential's phonons can change erratically with strain. Which axis expands most is often wrong. The potential gives the forces and stresses. Our own scripts relax the crystal and take its compliance and force constants by finite differences, phonopy interpolates those, and the scripts sum over the modes.", "caveats": ["This first-order formula was chosen here over the full quasi-harmonic one because it matched measured expansions better, and this crystal may have been among those compared."]}, "structure": {"cell": {"a": 5.666}, "sites": [["Ga", "4a", 0, 0, 0], ["As", "4c", 0.25, 0.25, 0.25]], "relaxed_in": "r²SCAN", "starting_structure": "a measured one from the Crystallography Open Database"}, "values": {"mean_linear_thermal_expansion_at_300_K_by_a_learned_potential_in_10⁻⁶/K": 6.2, "mean_linear_thermal_expansion_from_300_to_1000_K_by_a_learned_potential_in_10⁻⁶/K": 6.7, "mean_Grüneisen_parameter_at_300_K_by_a_learned_potential": 0.68, "thermal_pressure_coefficient_at_300_K_by_a_learned_potential_in_MPa/K": 1.15, "Reuss_bulk_modulus_at_300_K_by_a_learned_potential_in_GPa": "61.7 (and 63.6 at 0 K without vibrations)", "heat_capacity_at_constant_pressure_at_300_K_by_a_learned_potential_in_J/(K·mol_of_atoms)": 23.4, "thermal_expansion_along_a_at_300_K_by_a_learned_potential_in_10⁻⁶/K": 6.2, "thermal_expansion_along_b_at_300_K_by_a_learned_potential_in_10⁻⁶/K": 6.2, "thermal_expansion_along_c_at_300_K_by_a_learned_potential_in_10⁻⁶/K": 6.2}, "notes_on_the_results": {"notes": ["Thermal expansion, quasi-harmonic to first order, in the learned potential PET-OMAD, which learned PBEsol. The potential itself relaxed the crystal, to 22.74 Å³ per atom, and every value here is for that structure, which DFT didn't relax. The phonons are on a dense mesh, with the crystal pulled and pushed a little. It leaves out electrons, spins, defects, melting and other changes of phase, and any anharmonicity beyond the modes' shift with strain.", "At 300 K the mean linear coefficient is 6.2 × 10⁻⁶/K. The mean coefficient is 2.2 at 100 K, 5.3 at 200 K, 6.5 at 400 K, 6.7 at 500 K, 6.8 at 700 K, 6.9 at 1000 K and 6.9 at 1300 K, and averages 6.7 from 300 to 1000 K. The modes and the stiffness are kept as at 0 K, so a real crystal's coefficient usually rises further when hot.", "At 300 K the coefficient is the mean Grüneisen parameter, 0.68, times the heat capacity, 1.70 J/(K cm³), over three times the bulk modulus, 62.5 GPa by Reuss's bound, all at the volume that zero-point motion gives at 0 K. The first two multiply to the thermal pressure coefficient, by which the pressure rises at fixed volume: 1.15 MPa/K.", "The lowest third of the modes, at 73 cm⁻¹ on average and with 56% of their kinetic energy on Ga, have a Grüneisen parameter of −0.61, and add −1.9 × 10⁻⁶/K to the mean coefficient. For the middle third (192 cm⁻¹, 51% on As) those are 1.25 and 3.7, and for the highest (249 cm⁻¹, 56% on As) 1.51 and 4.3.", "Modes with a negative Grüneisen parameter, which stiffen as the crystal swells, take 2.1 × 10⁻⁶/K from the mean coefficient, which is 25% of what the rest adds. They lie at 70 cm⁻¹ on average, with 56% of their kinetic energy on Ga.", "Zero-point motion changes the static crystal's volume by +0.41%, and warming to 300 K by a further +0.30%. That takes the bulk modulus from the static crystal's 63.6 GPa to 61.7. The heat capacity at 300 K is 23.4 J/(K·mol of atoms) at constant volume, and 23.4 at constant pressure."]}, "run_times": {"this_calculation": ["The learned potential PET-OMAD, relaxation (2 atoms): 9 s on 4 vCPUs (AMD EPYC).", "The learned potential PET-OMAD, relaxation, and quasi-harmonic phonons in supercells (2-atom unit cell): 17 s on 4 vCPUs (AMD EPYC).", "Together these used 1.7 vCPU-minutes."]}}